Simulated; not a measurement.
{"formula": "Y3Fe2Ge3", "space_group": "Cmcm", "property": "magnetic ground state among collinear orders", "method": {"name": "r²SCAN", "program": "dft", "known_error": "On metals of V to Ni other than oxides and halides in our tests, it told rightly whether a magnet has a net moment or is an antiferromagnet in 82 of 96, made strong magnets' net moments 14% too large on average, and gave moments to 13 of 22 that have no magnetic order. Its competing phases and elements may have used any of our builds. Put on one zero, their energies agreed within 0.13 meV per atom in nine of ten, but about one magnetic run in fifty ended in another state."}, "notes": ["The moments are spins alone, and a site's is that within a sphere whose radius is about 0.4 of its atom's shortest bond.", "A label such as Y1 counts that element's sites, in the structure's order.", "r²SCAN puts the magnetic metals Cr, Fe and Co too low in energy beside many of their compounds, so one that has been made can seem unstable, most of all where that element is among its competing phases.", "Plain r²SCAN's moments in the antiferromagnetic metals that we tested were about right where the measured ones are large, but 1 to 2 μB too high where those are about 2 μB or less. Plain r²SCAN also gives moments, small or large, to many metals that have no magnetic order."], "caution": "Some of these results are doubtful; see the notes after them.", "structure": {"cell": {"a": 4.155, "b": 10.842, "c": 14.092}, "sites": [["Y", "4c", 0, 0.1403, 0.25], ["Y", "8f", 0, 0.4224, 0.114], ["Fe", "8f", 0, 0.279, 0.5831], ["Ge", "4c", 0, 0.8365, 0.25], ["Ge", "8f", 0, 0.117, 0.0415]], "relaxed_in": "r²SCAN", "starting_structure": "a guess, made by putting other elements into another crystal's structure, and relaxing or resizing it with learned potentials"}, "values": {"magnetic_order": "antiferromagnetic", "kind_of_order_is_decided_in_this_method": true, "net_moment_μB_per_formula_unit": 0.0, "site_moments_μB": {"Y1": [0.18, -0.18], "Y2": [0.08, -0.08], "Fe": [2.64, -2.64]}, "list_of_orders": [{"order": "the ground state's order (spins opposed in all of the Fe–Fe pairs at 3.31 Å, none at 4.57 Å and all at 5.28 Å)", "energy_meV_per_magnetic_atom": -36}, {"order": "spins opposed in half of the Fe–Fe pairs at 3.31 Å, none at 4.57 Å and none at 5.28 Å", "energy_meV_per_magnetic_atom": -28}, {"order": "spins opposed in half of the Fe–Fe pairs at 3.31 Å, all at 4.57 Å and none at 5.28 Å", "energy_meV_per_magnetic_atom": -24}, {"order": "spins opposed in all of the Fe–Fe pairs at 3.31 Å, all at 4.57 Å and all at 5.28 Å", "energy_meV_per_magnetic_atom": -15.9}, {"order": "parallel spins", "energy_meV_per_magnetic_atom": 0}]}, "ground_state": {"method": "r²SCAN", "program": "dft", "energy_above_hull_meV_per_atom": 77}, "notes_on_the_results": {"notes": ["By their coarse meshes of k-points, the list's energies can be several meV off.", "Spins are opposed in all of the Fe–Fe pairs at 3.19 Å and in none at 4.16 Å. The spins form (001) layers 2.3 to 4.7 Å apart, two up and two down.", "This is the lowest state found from 14 collinear starts. The list's distances and energies, per Fe, are from rougher runs with fewer k-points, on the structure relaxed from parallel spins. With the two compared states relaxed and with the full k-points, this state lies 53 meV per Fe below parallel spins. The list leaves out further states, from −7.6 up."]}}